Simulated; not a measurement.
{"material": "amorphous Y₀.₈Ga₀.₂O₁.₅ on monolayer MoS₂", "family": "amorphous insulators on monolayer channels", "design": {"channel": "MoS2", "host": "Y", "guest": "Ga", "share": 0.2, "nitrogen": 0}, "what": "one periodic stack of amorphous Y₀.₈Ga₀.₂O₁.₅ and monolayer MoS₂, with two interfaces", "formula": "Ga9Mo12Y37H8O73S24", "method": "A stack is periodic, with one perfect trigonal prismatic sheet of 12 formula units between the two faces of a film of the insulator. The film was melted and quenched alone by the learned potential PET-MAD, with every mass set to 25 u, and four hydrogens on each face, which extra anions balance (two H₂O in an oxide). Restraints kept it within 21 Å, the anions apart, and each hydrogen on an anion near its face. That potential, with D3's dispersion, laid the sheet on the film and set the stack's height. Then r²SCAN+rVV10 relaxed its atoms for up to about eight steps at Γ, and r²SCAN at one other k-point lined up the sheet and the film's middle by the potentials at their atoms. The insulator's edges are medians over 6 cells of the glass alone, which PET-MAD quenched and r²SCAN relaxed. They are from PBE0 with 1/ε∞ of exact exchange, in one snapshot of PET-MAD's zero-point and 300 K vibrations. The sheet is cut from the 2H crystal, as r²SCAN+rVV10 relaxes that. Its edges are the free sheet's in HSE06, each moved as spin–orbit coupling moves r²SCAN's. The code is our DFT code, but for the crystal, the spin–orbit shifts and the glass's ε∞, which are VASP's.", "check_against_measurements": {"summary": "This method failed its check, against 20 barriers for holes by photoemission on MoS₂ and WS₂ of one or more layers. A change of insulator was 1.31 eV off (root mean square), where 0.5 was allowed and predicting no change gives 1.28. The values were 1.0 eV off, and the worst, one each of TiO₂ and ZnO, 2.5 eV. Three changes of channel on silica were 0.95 eV off, against 0.57. Six conduction edges by internal photoemission were from 0.4 eV too low to 1.4 eV too high. These figures are from before hydrogen was tethered to the anions in the melt. The channel's gap, which the barrier for electrons subtracts, is unchecked, as are the density, the permittivity and the bonds.", "properties": {}}, "caveats": ["The barriers rest on the dipoles of the film's faces, which the potential and the assumed amount of hydrogen set, and the standard errors leave that out. The potential feels no long-range field, and nothing keeps a film unpolarised. So a stack's barriers are for the film's middle, between faces whose own can differ by 2 eV. An insulator that is grown on a sheet may meet it quite differently, and its screening of the sheet's gap isn't included.", "A stack has a gap if r²SCAN gives it over 0.3 eV at its one k-point. The others are averaged in, and the mean is unsound if they are the majority.", "By our own rule, a cell is partly crystallised if its cations' strongest Bragg peak is over half a perfect crystal's. Glassy ones have 0.15 to 0.4 of it, and some lie between.", "The hybrid's gaps of these glasses can miss those of real films by about 2 eV either way. Silica's is 9.9 eV against a measured 8.9 (Afanas'ev and Stesmans, 2000).", "The quick quench leaves defects in some films, such as molecules of water, or silicon with under four anions."], "this_stack": {"electron_barrier_ev": 2.992, "hole_barrier_ev": 0.455, "r2scan_gap_at_one_k_point_ev": 1.386}, "mean_of_all_stacks": {"electron_barrier_ev": 3.084, "hole_barrier_ev": 0.362, "percent_with_a_gap": 100.0}, "partly_crystallised": false, "strongest_bragg_peak_of_the_cations": 0.324, "closest_pair_across_without_hydrogen": {"atoms": "S–O", "angstrom": 3.01}, "hydrogens_on_no_anion": 0, "oxygens_with_two_or_more_hydrogens": 0, "quench_ps": 14.1, "structure_from_learned_potential": {"lattice_angstrom": [[11.0, 0.0, 0.0], [-5.5, 9.526, 0.0], [0.0, 0.0, 24.878]], "sites_fractional": [["Mo", 0.1586, 0.6609, 0.0616], ["S", 0.8282, 0.3306, 0.999], ["S", 0.8272, 0.3304, 0.124], ["Mo", 0.3264, 0.9957, 0.0611], ["S", 0.9928, 0.6639, 0.9993], ["S", 0.993, 0.6639, 0.1237], ["Mo", 0.1599, 0.1638, 0.0622], ["S", 0.8255, 0.8293, 0.9987], ["S", 0.8244, 0.8289, 0.1238], ["Mo", 0.3268, 0.4957, 0.0621], ["S", 0.9938, 0.1632, 0.9995], ["S", 0.9925, 0.1626, 0.1244], ["Mo", 0.4949, 0.829, 0.0614], ["S", 0.1605, 0.4946, 0.9998], ["S", 0.1598, 0.4961, 0.1246], ["Mo", 0.4927, 0.3296, 0.0618], ["S", 0.1587, 0.9973, 0.9993], ["S", 0.1604, 0.9957, 0.1239], ["Mo", 0.6587, 0.6618, 0.0617], ["S", 0.3264, 0.3294, 0.9994], ["S", 0.3271, 0.3305, 0.1248], ["Mo", 0.8263, 0.9967, 0.0615], ["S", 0.4928, 0.6615, 0.9991], ["S", 0.4932, 0.6631, 0.1245], ["Mo", 0.6606, 0.1631, 0.0611], ["S", 0.3265, 0.8269, 0.9996], ["S", 0.3271, 0.8277, 0.123], ["Mo", 0.8268, 0.4961, 0.0615], ["S", 0.4933, 0.164, 0.9988], ["S", 0.4927, 0.1626, 0.1232], ["Mo", 0.9923, 0.8299, 0.0615], ["S", 0.6594, 0.4953, 0.9992], ["S", 0.6609, 0.4959, 0.1242], ["Mo", 0.9935, 0.3291, 0.0619], ["S", 0.6605, 0.9962, 0.9987], ["S", 0.6598, 0.9966, 0.124], ["O", 0.0758, 0.9842, 0.4098], ["Ga", 0.848, 0.2624, 0.7332], ["O", 0.8959, 0.706, 0.6316], ["O", 0.2031, 0.2483, 0.8564], ["O", 0.9957, 0.7016, 0.3972], ["O", 0.4875, 0.1467, 0.7916], ["O", 0.4939, 0.7425, 0.6559], ["O", 0.679, 0.4835, 0.8261], ["O", 0.8466, 0.7001, 0.3139], ["O", 0.9426, 0.2958, 0.7969], ["Y", 0.6855, 0.8815, 0.4029], ["Y", 0.4233, 0.1723, 0.2872], ["Ga", 0.7917, 0.9648, 0.7387], ["O", 0.8507, 0.8807, 0.5436], ["Y", 0.9793, 0.9541, 0.6186], ["O", 0.499, 0.2791, 0.565], ["O", 0.7622, 0.7272, 0.4235], ["O", 0.399, 0.8836, 0.5803], ["O", 0.2226, 0.4672, 0.6108], ["Ga", 0.3931, 0.2828, 0.4332], ["O", 0.3436, 0.9702, 0.234], ["O", 0.5196, 0.1577, 0.6648], ["O", 0.3617, 0.8751, 0.6977], ["Y", 0.9627, 0.2927, 0.5903], ["Y", 0.7284, 0.0239, 0.5191], ["O", 0.9833, 0.2674, 0.3345], ["O", 0.0859, 0.6068, 0.6719], ["Y", 0.556, 0.3811, 0.7546], ["Ga", 0.5367, 0.061, 0.4094], ["O", 0.6628, 0.8628, 0.7929], ["Y", 0.0462, 0.0286, 0.4953], ["O", 0.2762, 0.1957, 0.4927], ["O", 0.7544, 0.094, 0.5997], ["Y", 0.7318, 0.699, 0.815], ["O", 0.3996, 0.1174, 0.4184], ["Y", 0.766, 0.509, 0.258], ["O", 0.8628, 0.754, 0.7451], ["O", 0.6987, 0.1861, 0.8728], ["O", 0.3013, 0.3454, 0.3871], ["O", 0.9362, 0.7906, 0.861], ["O", 0.7938, 0.3907, 0.5992], ["O", 0.791, 0.8995, 0.6708], ["Y", 0.3262, 0.5576, 0.415], ["O", 0.2794, 0.2818, 0.2689], ["Y", 0.0388, 0.6247, 0.4724], ["O", 0.564, 0.3957, 0.3226], ["O", 0.8911, 0.0689, 0.4566], ["Y", 0.2233, 0.9033, 0.389], ["O", 0.1804, 0.951, 0.7924], ["Y", 0.069, 0.5377, 0.3221], ["O", 0.9817, 0.307, 0.6805], ["O", 0.2438, 0.4965, 0.7391], ["Ga", 0.1513, 0.4828, 0.6772], ["O", 0.2048, 0.0225, 0.3147], ["O", 0.1236, 0.9422, 0.6832], ["O", 0.5391, 0.5824, 0.5789], ["O", 0.0417, 0.5574, 0.8872], ["Y", 0.3099, 0.1415, 0.843], ["Y", 0.8998, 0.5847, 0.7112], ["O", 0.9739, 0.9373, 0.2377], ["O", 0.3245, 0.5051, 0.5012], ["O", 0.0839, 0.6284, 0.5624], ["Ga", 0.0315, 0.919, 0.75], ["O", 0.2109, 0.7725, 0.3193], ["O", 0.5723, 0.4215, 0.4529], ["Y", 0.6901, 0.6745, 0.5088], ["Y", 0.697, 0.3352, 0.5078], ["O", 0.8724, 0.2749, 0.512], ["Y", 0.4495, 0.5043, 0.2984], ["O", 0.9797, 0.0545, 0.7575], ["Y", 0.7479, 0.8198, 0.2723], ["O", 0.6204, 0.6027, 0.2413], ["Y", 0.3217, 0.3482, 0.558], ["O", 0.8274, 0.4122, 0.324], ["O", 0.721, 0.1113, 0.3916], ["O", 0.5675, 0.7183, 0.3402], ["O", 0.3228, 0.2426, 0.756], ["O", 0.6419, 0.4638, 0.6731], ["O", 0.6556, 0.9583, 0.2722], ["O", 0.2215, 0.8407, 0.4723], ["O", 0.9971, 0.607, 0.2476], ["O", 0.643, 0.2617, 0.2398], ["Ga", 0.9183, 0.8188, 0.3775], ["Y", 0.5653, 0.9788, 0.65], ["Y", 0.4223, 0.7048, 0.7445], ["O", 0.5772, 0.0983, 0.4868], ["Y", 0.4375, 0.829, 0.3096], ["Y", 0.1922, 0.8071, 0.6267], ["Y", 0.9235, 0.2807, 0.4249], ["O", 0.1565, 0.9522, 0.5696], ["O", 0.5855, 0.801, 0.4904], ["Y", 0.341, 0.055, 0.7214], ["O", 0.1149, 0.5107, 0.4173], ["Y", 0.1594, 0.7614, 0.8393], ["O", 0.7037, 0.0749, 0.7307], ["Y", 0.1109, 0.835, 0.2568], ["Ga", 0.9052, 0.5841, 0.584], ["O", 0.3753, 0.8067, 0.8124], ["Y", 0.3965, 0.6703, 0.5677], ["Y", 0.7413, 0.5101, 0.3856], ["O", 0.5598, 0.5975, 0.7469], ["O", 0.2983, 0.9638, 0.8909], ["O", 0.5119, 0.0697, 0.3309], ["Y", 0.7481, 0.1749, 0.3056], ["Y", 0.5695, 0.013, 0.8154], ["Y", 0.354, 0.0222, 0.5211], ["O", 0.293, 0.5759, 0.3199], ["O", 0.7672, 0.3712, 0.7443], ["O", 0.828, 0.4147, 0.4364], ["Ga", 0.6079, 0.3203, 0.6267], ["O", 0.4542, 0.8612, 0.3972], ["O", 0.9985, 0.6123, 0.7874], ["O", 0.8712, 0.9495, 0.3446], ["Y", 0.1382, 0.2831, 0.7828], ["Y", 0.8548, 0.4234, 0.8337], ["O", 0.0757, 0.1726, 0.5721], ["O", 0.8307, 0.5817, 0.5173], ["Y", 0.0951, 0.14, 0.3393], ["Y", 0.6481, 0.6669, 0.661], ["H", 0.2405, 0.2706, 0.2333], ["H", 0.989, 0.9878, 0.2046], ["H", 0.6337, 0.2245, 0.204], ["H", 0.3838, 0.9712, 0.1996], ["H", 0.7466, 0.1702, 0.9019], ["H", 0.07, 0.529, 0.9193], ["H", 0.3282, 0.9627, 0.9266], ["H", 0.9566, 0.8507, 0.8918]]}, "structure_after_r2scan": {"lattice_angstrom": [[11.0, 0.0, 0.0], [-5.5, 9.526, 0.0], [0.0, 0.0, 24.878]], "sites_fractional": [["Mo", 0.149, 0.6481, 0.0582], ["S", 0.8192, 0.3171, 0.995], ["S", 0.8176, 0.3158, 0.1206], ["Mo", 0.3167, 0.9819, 0.0575], ["S", 0.9837, 0.6503, 0.9951], ["S", 0.9834, 0.6497, 0.1209], ["Mo", 0.1506, 0.1492, 0.0584], ["S", 0.8161, 0.8153, 0.9951], ["S", 0.8148, 0.8144, 0.1207], ["Mo", 0.3176, 0.4824, 0.0585], ["S", 0.9843, 0.1491, 0.9953], ["S", 0.9835, 0.1484, 0.1211], ["Mo", 0.4845, 0.8152, 0.0579], ["S", 0.1512, 0.4818, 0.996], ["S", 0.1504, 0.4824, 0.1214], ["Mo", 0.4842, 0.3161, 0.0581], ["S", 0.1487, 0.9827, 0.9954], ["S", 0.1507, 0.9816, 0.1205], ["Mo", 0.6498, 0.6484, 0.0581], ["S", 0.3172, 0.3157, 0.9954], ["S", 0.3178, 0.3157, 0.1214], ["Mo", 0.8167, 0.9821, 0.058], ["S", 0.4836, 0.6481, 0.9952], ["S", 0.4844, 0.6494, 0.1213], ["Mo", 0.6517, 0.1493, 0.0572], ["S", 0.3165, 0.813, 0.9957], ["S", 0.3171, 0.8148, 0.1204], ["Mo", 0.8179, 0.4832, 0.0578], ["S", 0.4847, 0.1502, 0.9949], ["S", 0.4847, 0.1488, 0.1196], ["Mo", 0.9827, 0.8155, 0.0581], ["S", 0.6507, 0.4824, 0.9951], ["S", 0.6514, 0.4825, 0.1211], ["Mo", 0.9844, 0.3156, 0.0583], ["S", 0.6506, 0.9818, 0.9946], ["S", 0.6505, 0.9828, 0.1207], ["O", 0.0783, 0.9849, 0.4127], ["Ga", 0.853, 0.2677, 0.735], ["O", 0.9008, 0.7111, 0.6323], ["O", 0.2047, 0.255, 0.8575], ["O", 0.0002, 0.7029, 0.3963], ["O", 0.4873, 0.1499, 0.7942], ["O", 0.4967, 0.7469, 0.6579], ["O", 0.6821, 0.4866, 0.8266], ["O", 0.8578, 0.7106, 0.3128], ["O", 0.9485, 0.303, 0.7989], ["Y", 0.6915, 0.8867, 0.4049], ["Y", 0.4206, 0.1752, 0.2898], ["Ga", 0.7953, 0.9698, 0.7393], ["O", 0.8532, 0.8855, 0.5445], ["Y", 0.9823, 0.959, 0.6193], ["O", 0.5026, 0.2825, 0.5667], ["O", 0.7666, 0.7299, 0.4243], ["O", 0.4008, 0.8881, 0.5829], ["O", 0.2267, 0.4714, 0.6124], ["Ga", 0.397, 0.287, 0.4357], ["O", 0.3241, 0.9908, 0.2291], ["O", 0.5227, 0.1635, 0.6678], ["O", 0.3687, 0.8799, 0.7022], ["Y", 0.9638, 0.2968, 0.592], ["Y", 0.7339, 0.0283, 0.5209], ["O", 0.9832, 0.2704, 0.3365], ["O", 0.0901, 0.6121, 0.6732], ["Y", 0.5579, 0.3832, 0.7555], ["Ga", 0.5381, 0.0629, 0.4114], ["O", 0.6648, 0.866, 0.793], ["Y", 0.049, 0.0326, 0.4971], ["O", 0.279, 0.2, 0.4947], ["O", 0.7565, 0.0995, 0.6014], ["Y", 0.7319, 0.7012, 0.8153], ["O", 0.4021, 0.1211, 0.4202], ["Y", 0.7664, 0.5116, 0.2605], ["O", 0.8625, 0.7563, 0.745], ["O", 0.713, 0.1888, 0.8711], ["O", 0.3053, 0.3507, 0.3898], ["O", 0.9336, 0.7841, 0.8636], ["O", 0.7972, 0.3953, 0.6007], ["O", 0.7941, 0.905, 0.6717], ["Y", 0.3304, 0.5658, 0.4182], ["O", 0.2804, 0.2879, 0.2726], ["Y", 0.0408, 0.6285, 0.4736], ["O", 0.5672, 0.4006, 0.3248], ["O", 0.8956, 0.0743, 0.4568], ["Y", 0.227, 0.9069, 0.3901], ["O", 0.1787, 0.9526, 0.7938], ["Y", 0.0714, 0.5441, 0.3249], ["O", 0.9864, 0.3116, 0.6824], ["O", 0.2475, 0.5012, 0.7404], ["Ga", 0.1548, 0.488, 0.6783], ["O", 0.2006, 0.0263, 0.3174], ["O", 0.1267, 0.9455, 0.6841], ["O", 0.5438, 0.5876, 0.5812], ["O", 0.0471, 0.5593, 0.8896], ["Y", 0.3076, 0.1443, 0.8429], ["Y", 0.9015, 0.5881, 0.711], ["O", 0.9643, 0.9286, 0.231], ["O", 0.3323, 0.5114, 0.5033], ["O", 0.0864, 0.6332, 0.5634], ["Ga", 0.0318, 0.9208, 0.7499], ["O", 0.2164, 0.7789, 0.3188], ["O", 0.5761, 0.4244, 0.4551], ["Y", 0.691, 0.6772, 0.5104], ["Y", 0.6992, 0.3376, 0.5097], ["O", 0.874, 0.2775, 0.5135], ["Y", 0.4521, 0.5087, 0.3017], ["O", 0.9826, 0.0583, 0.7589], ["Y", 0.7497, 0.8243, 0.2742], ["O", 0.6225, 0.6061, 0.2428], ["Y", 0.3233, 0.352, 0.56], ["O", 0.8293, 0.4159, 0.3257], ["O", 0.7215, 0.114, 0.3922], ["O", 0.5732, 0.7241, 0.3411], ["O", 0.323, 0.2445, 0.7574], ["O", 0.6476, 0.4693, 0.6747], ["O", 0.6556, 0.9617, 0.2729], ["O", 0.2232, 0.8442, 0.4734], ["O", 0.9963, 0.6098, 0.2474], ["O", 0.6397, 0.2649, 0.2408], ["Ga", 0.9233, 0.823, 0.3786], ["Y", 0.5681, 0.9836, 0.6518], ["Y", 0.4252, 0.7094, 0.7464], ["O", 0.5799, 0.1003, 0.4883], ["Y", 0.4409, 0.8292, 0.3127], ["Y", 0.1934, 0.8113, 0.6272], ["Y", 0.9247, 0.285, 0.4261], ["O", 0.1591, 0.9566, 0.5708], ["O", 0.592, 0.8066, 0.4906], ["Y", 0.3422, 0.0567, 0.723], ["O", 0.1173, 0.5145, 0.4192], ["Y", 0.1621, 0.765, 0.8395], ["O", 0.7083, 0.0809, 0.7321], ["Y", 0.1019, 0.8372, 0.2607], ["Ga", 0.9071, 0.5884, 0.5844], ["O", 0.3785, 0.811, 0.8157], ["Y", 0.3994, 0.6741, 0.5708], ["Y", 0.7441, 0.5136, 0.388], ["O", 0.5614, 0.599, 0.7487], ["O", 0.2877, 0.9656, 0.8929], ["O", 0.5083, 0.0685, 0.3317], ["Y", 0.7487, 0.1785, 0.3069], ["Y", 0.5733, 0.0174, 0.8141], ["Y", 0.3567, 0.0263, 0.5224], ["O", 0.2964, 0.5803, 0.3243], ["O", 0.771, 0.3752, 0.7457], ["O", 0.8305, 0.4182, 0.4381], ["Ga", 0.6116, 0.3246, 0.6285], ["O", 0.4565, 0.8626, 0.3998], ["O", 0.0008, 0.6183, 0.7876], ["O", 0.8765, 0.955, 0.3458], ["Y", 0.1415, 0.2882, 0.7827], ["Y", 0.8574, 0.431, 0.8339], ["O", 0.0767, 0.1765, 0.5736], ["O", 0.8332, 0.5861, 0.5177], ["Y", 0.099, 0.1485, 0.3455], ["Y", 0.6519, 0.672, 0.663], ["H", 0.2382, 0.2715, 0.2375], ["H", 0.9935, 0.0013, 0.2045], ["H", 0.6275, 0.2216, 0.2061], ["H", 0.372, 0.9844, 0.1979], ["H", 0.791, 0.1777, 0.8826], ["H", 0.0952, 0.5125, 0.9028], ["H", 0.3391, 0.9633, 0.9237], ["H", 0.9636, 0.8575, 0.8901]]}, "definitions": "The barrier for holes is the channel's valence edge less the insulator's, and that for electrons is the insulator's conduction edge less the channel's. By our own rule, the glass's valence edge passes over one filled level for every 20 anions, which in oxides usually puts it 0.2 to 0.7 eV under the highest, and with nitrogen can put it further. Its conduction edge passes over up to as many empty levels that are spread over fewer than ten atoms.", "run_times": ["r²SCAN and HSE06 on the channel in our DFT code, 2 runs (3 to 12 atoms): 8 to 30 s each on 16 vCPUs (AMD EPYC, Intel Xeon).", "melt, quench and vibrations of the glass with PET-MAD, 6 runs (100 atoms): 1,269 to 1,953 s each on 4 vCPUs (AMD EPYC).", "r²SCAN relaxation of the glass in our DFT code, 6 runs (100 atoms): 99 to 642 s each on 16 vCPUs (AMD EPYC, Intel Xeon).", "levels of the glass in our DFT code, once with HSE06 and twice with dielectric-dependent PBE0, 6 runs (100 atoms): 203 to 307 s each on 16 vCPUs (AMD EPYC).", "melt and quench of the film with PET-MAD, 16 runs (127 atoms): 789 to 1,970 s each on 4 vCPUs (AMD EPYC, Intel Xeon).", "relaxation of the sheet on the film with PET-MAD and D3, 16 runs (163 atoms): 282 to 699 s each on 4 vCPUs (AMD EPYC, Intel Xeon).", "r²SCAN+rVV10 relaxation of the stack in our DFT code, 16 runs (163 atoms): 71 to 140 s each on 16 vCPUs (AMD EPYC)."]}